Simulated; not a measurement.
{"formula": "SrMg4Pd", "space_group": "Pmma", "property": "surface energy and work function", "of": {"face": "(1 0 1)", "terminations": ["Mg, with Sr at 0.92 Å beneath it as cut", "Sr, with Mg at 0.32 Å beneath it as cut"]}, "method": {"name": "r²SCAN on a slab", "program": "dft", "known_error": "In our r²SCAN tests, work functions were 0.2 eV too low on average and up to 0.7 (37 faces of 16 crystals), and five elements' mean surface energies within 21% of measurement; compounds' are untested."}, "notes": ["The surface stress is rough: in our test on one face of a metal, it went from 0.8 to 1.9 N/m with the mesh and the thickness.", "The cut breaks 21.5 Sr–Mg (3.61 to 3.89 Å), 13.7 Mg–Mg (3.10 to 3.53 Å) and 2.0 Mg–Pd (2.66 Å) bonds per nm², for the two new faces together.", "The slab's two sides differ, so its energy and stress are their means, and any pair of numbers is in the order of the terminations.", "The slab is bare and stoichiometric. A learned potential (PET-OMat) chose its cut and starting positions, from which r²SCAN relaxed it, with its middle held. A reconstruction may have been missed, and no other thickness was tried."], "structure": {"cell": {"a": 8.824, "b": 4.324, "c": 7.85}, "sites": [["Sr", "2e", 0.25, 0, 0.4075], ["Mg", "2a", 0, 0, 0], ["Mg", "2f", 0.25, 0.5, 0.0388], ["Mg", "4j", 0.0674, 0.5, 0.7117], ["Pd", "2e", 0.25, 0, 0.8104]], "relaxed_in": "r²SCAN", "starting_structure": "a calculated one from the Open Quantum Materials Database", "slab": {"atoms": 24, "thickness_A": 11.7, "surface_cell": {"a": 4.32, "b": 11.81, "gamma": 90.0}}}, "values": {"mean_surface_energy_J_per_m2": 0.73, "work_function_eV": [3.16, 2.9], "mean_tensile_surface_stress_averaged_over_directions_N_per_m": 0.5, "outer_atoms_move_out_from_slab_middle_A": [{"Mg": -0.11}, {"Sr": -0.11}]}, "ground_state": {"method": "r²SCAN", "program": "dft", "energy_above_hull_meV_per_atom": 3, "magnetic_order": "none"}, "notes_on_the_results": {"notes": ["Another cut of this face gives 0.73 J/m²."]}, "run_times": {"this_property": ["The learned potential PET-OMat, first guess at the structure, which DFT may not use (12 atoms): 12 s on 4 vCPUs (AMD EPYC).", "The learned potential PET-OMat, screening and relaxations of candidate slabs, 3 runs (at most 112 atoms): from 39 s (1 face) to 4.2 min (13 faces) on 16 vCPUs (AMD EPYC), summing to 5.7 min.", "r²SCAN relaxation in a fixed cell, 5 runs (cell with vacuum): from 28 s (24 atoms, 45 k-points, 4 steps) to 68 s (48 atoms, 18 k-points, 4 steps) on 16 vCPUs, summing to 3.9 min.", "r²SCAN single point, 10 runs: from 12 s (12 atoms, 728 k-points) to 2.6 min (48 atoms, 52 k-points, cell with vacuum) on 16 vCPUs, summing to 10 min.", "Together these used 5.2 vCPU-hours.", "These runs were for 5 cuts of its faces together."]}}